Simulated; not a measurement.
{"formula": "Ca3Al2Si4", "space_group": "C2/m", "property": "electric field gradients and quadrupole couplings", "method": {"name": "r²SCAN", "program": "dft", "known_error": "In our tests on 74 crystals, 83 quadrupole couplings of various elements lay typically 10% from the measured ones, and within 25% four times in five, though small ones can be far off."}, "notes": ["The gradients are for atoms at rest. Vzz is the tensor's principal value of largest size. A coupling is the size of eQVzz/h, for the isotope's tabulated quadrupole moment Q (Stone, IAEA, INDC(NDS)-0833, 2021). A site's number counts its element's sites in the structure's order."], "structure": {"cell": {"a": 12.04, "b": 4.01, "c": 8.476, "beta": 110.38}, "sites": [["Ca", "2a", 0, 0, 0], ["Ca", "4i", 0.3949, 0, 0.3114], ["Al", "4i", 0.2961, 0, 0.6499], ["Si", "4i", 0.0998, 0, 0.3919], ["Si", "4i", 0.2832, 0, 0.9447]], "relaxed_in": "r²SCAN", "starting_structure": "a calculated one, made by putting other elements into a structure from the Materials Project or the Crystallography Open Database and relaxing it with the learned potential PET-OMat"}, "values": {"sites": {"Ca1": {"Vzz_1e21_V_per_m2": 0.74, "asymmetry": 0.04, "isotope": "43Ca", "quadrupole_coupling_size_MHz": 0.733, "highest_NQR_line_MHz": 0.157}, "Ca2": {"Vzz_1e21_V_per_m2": -0.97, "asymmetry": 0.61, "isotope": "43Ca", "quadrupole_coupling_size_MHz": 0.958, "highest_NQR_line_MHz": 0.197}, "Al": {"Vzz_1e21_V_per_m2": 1.65, "asymmetry": 0.64, "Vzz_axis": "at 88° to its shortest bond (to Si)", "isotope": "27Al", "quadrupole_coupling_size_MHz": 5.85, "highest_NQR_line_MHz": 1.64}, "Si1": {"Vzz_1e21_V_per_m2": 1.58, "asymmetry": 0.47}, "Si2": {"Vzz_1e21_V_per_m2": -3.76, "asymmetry": 0.61}}}, "ground_state": {"method": "r²SCAN", "program": "dft", "energy_above_hull_meV_per_atom": 27, "magnetic_order": "none"}, "notes_on_the_results": {"notes": ["By Löwdin's projections, Al's p orbital along the axis of Vzz holds 0.64 electrons, and the two across it 0.72 each on average. These counts move charge from anions to cations, so they compare only between sites with like neighbours, and to about 0.03 electron. In our tests an imbalance of under 0.2 electron followed the gradient poorly."]}, "run_times": {"this_property": ["r²SCAN single point with electric field gradients (9 atoms, 225 k-points): 9 s on 4 vCPUs (AMD EPYC).", "r²SCAN single point (9 atoms, 225 k-points): 13 s on 4 vCPUs (AMD EPYC).", "Together these used 88 vCPU-seconds."]}}